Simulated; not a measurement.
{"formula": "Tl3PmSm2S6", "space_group": "C2/m", "property": "refractive index and optical absorption", "method": {"name": "r²SCAN+rVV10 by independent particles, moved to HSE06's gap, without excitons, local fields, phonons or spin–orbit coupling", "program": "our DFT code", "known_error": "We have no test with 4f electrons held in the core, and in our tests on 54 other crystals with direct gaps over 1.2 eV, it missed the refractive index measured below the gap by 3% on average."}, "notes": ["If p, d or f levels of Tl form a band edge, spin–orbit coupling mixes them, which can brighten a weak or forbidden transition, though not one that parity forbids, and can shrink the spread between polarisations. The 4f electrons of Pm and Sm are held in the core, so every transition from or to them is missing, and the real crystal can absorb light below these onsets.", "The onsets share the error of HSE06's gap. In our tests on six semiconductors with 4f electrons in the core, HSE06's gap was narrower than the measured one, mostly an edge of absorption, by 0.35 eV on average and by up to 0.6.", "Coordinates of k are in the reciprocal axes of the conventional cell.", "The remaining notes are on the crystal's structure and ground state.", "Pm and Sm are calculated as trivalent, with their 4f electrons held in the core, so those moments and levels are left out. Their PAW files are pslibrary's, regenerated with an added f projector that was set by agreement with VASP.", "Sm's empty 4f level may really lie below the conduction band, and narrow the gap.", "The gap in r²SCAN+rVV10 is typically 20 to 30% too narrow, by our tests.", "The ground state's values with spin–orbit coupling are our DFT code's without it, plus the changes that VASP finds in r²SCAN, since our DFT code can't add it with our PAW files that hold 4f electrons in the core."], "caution": "Some of these results are doubtful; see the notes after them.", "structure": {"cell": {"a": 7.087, "b": 12.275, "c": 7.806, "beta": 107.61}, "sites": [["Tl", "2a", 0, 0, 0], ["Tl", "4g", 0, 0.3336, 0], ["Pm", "2d", 0, 0.5, 0.5], ["Sm", "4h", 0, 0.1668, 0.5], ["S", "4i", 0.2332, 0, 0.7047], ["S", "8j", 0.2361, 0.3325, 0.7052]], "relaxed_in": "r²SCAN+rVV10", "starting_structure": "a calculated one from the Alexandria database"}, "values": {"refractive_index_at_long_wavelengths": 2.59, "electronic_permittivity": 6.71, "refractive_index_at_589_nm": 2.78, "refractive_index_at_589_nm_by_polarisation": {"along b": 2.76, "along a": 2.76, "perpendicular to the ab plane": 2.82}, "birefringence_at_long_wavelengths": 0.043, "birefringence_at_589_nm": 0.056, "abbe_number": null, "onset_of_direct_absorption_at_1_per_μm_eV": 3.01, "onset_above_band_gap_eV": 0.83, "onset_of_direct_absorption_at_10_per_μm_eV": 3.76, "direct_absorption_at_589_nm_per_μm": 0, "efficiency_of_an_ideal_solar_cell_0.5_μm_thick_by_direct_absorption_percent": 3.1}, "ground_state": {"method": "r²SCAN+rVV10", "program": "our DFT code", "energy_above_hull_meV_per_atom": 0, "magnetic_order_without_4f_moments": "none"}, "notes_on_the_results": {"notes": ["Every transition is moved up by 0.40 eV, which makes the least direct gap 2.71 eV, as in HSE06. The band gap in HSE06 is 2.18 eV, and without phonons nothing is absorbed between the two.", "The transition across r²SCAN+rVV10's least direct gap, at the zone-boundary point k = (0, 0, 0.5), is forbidden or nearly so: its Kane energy 2|p|²/m is under 0.01 eV. The first transition at that point whose mean Kane energy is 1 eV or more lies 1.46 eV higher.", "Some polarisation reaches 1 per μm at 2.97 eV, and at 3.15 eV all of them do, a spread of 0.18 eV. The first polarisation lies perpendicular to the ab plane and the last along a, 89° apart.", "Up to 10 eV, the mean ε₂, smoothed by 0.1 eV, has peaks of 13 at 4.4 eV, 14 at 5.1 eV and 3.4 at 8.1 eV.", "The mean index rises by 0.1660 from 656 to 486 nm, for an Abbe number of 10.7, which doesn't count, since the crystal absorbs at or near those wavelengths.", "Sunlight (AM1.5G) offers 10.9 mA/cm² above the band gap of 2.18 eV, of which a film 500 nm thick on a mirror, with no reflection at its front, absorbs 1.8 by direct transitions. With only the radiative loss of a perfect absorber with that gap, a film's efficiency would be 3.1%. With so indirect a gap a real film also absorbs with a phonon's help, as silicon does, and could be far more efficient.", "Spin–orbit coupling, which is left out, narrows the least direct gap by an estimated 0.18 eV, and may move the onsets by as much."]}, "run_times": {"this_property": ["Our DFT code, HSE06 single point with band energies (12 atoms, 30 k-points, bands at 6 k-points): 2.8 min on 16 vCPUs (Intel Xeon).", "Our DFT code, r²SCAN+rVV10 single point with independent-particle optics (12 atoms, 60 k-points, 30-point k-mesh for the optics, 128 bands, k·p interpolation between the k-points): 2.8 min on 4 vCPUs (Intel Xeon).", "Our DFT code, r²SCAN+rVV10 single point with independent-particle optics (12 atoms, 60 k-points, 1 k-point for the optics, 37 empty bands): 45 s on 4 vCPUs (Intel Xeon).", "Together these used 59 vCPU-minutes."]}}